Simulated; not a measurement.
{"formula": "Mn6Co5Ni", "space_group": "Immm", "property": "Bader charges", "method": {"name": "r²SCAN, with Bader's analysis of the density", "program": "our DFT code", "known_error": "In our tests on over 100 crystals, our DFT code's and VASP's mean charges of an element differed by 0.01 e in the median, and by about 0.3 e at most, in perchlorates, where our DFT code's match a calculation with all the electrons."}, "notes": ["A Bader charge is not an oxidation state: in a salt it's usually smaller, and in an alloy it also counts how the atoms share the space.", "Our own script averages the atoms' charges, and gives any maximum of the density on a bond between two like atoms of a non-metal or metalloid to those atoms.", "Electrons between the atoms, as in an electride, count as an atom's unless the density has a maximum there.", "The remaining notes are on the crystal's structure and ground state.", "r²SCAN puts the magnetic metals Cr, Fe and Co too low in energy beside many of their compounds, so one that has been made can seem unstable, most of all where that element is among its competing phases.", "r²SCAN can give a metal moments that are too large, or that the real one lacks, and can choose the wrong order.", "r²SCAN's large moments on Mn made several metals' volumes over 5% too large in our tests."], "values": {"mean_charges_e": {"Mn": 0.5, "Co": -0.48, "Ni": -0.58}, "mean_basin_volumes_Å3": {"Mn": 10.6, "Co": 12.6, "Ni": 12.9}}, "structure": {"cell": {"a": 4.037, "b": 5.711, "c": 12.104}, "sites": [["Mn", "4g", 0, 0.2462, 0], ["Mn", "8l", 0, 0.2519, 0.3319], ["Co", "2b", 0, 0.5, 0.5], ["Co", "4i", 0, 0, 0.1666], ["Co", "4j", 0.5, 0, 0.3351], ["Ni", "2c", 0.5, 0.5, 0]], "relaxed_in": "r²SCAN", "starting_structure": "a calculated one from the Alexandria database"}, "ground_state": {"method": "r²SCAN", "program": "our DFT code", "energy_above_hull_meV_per_atom": 55, "magnetic_order": "ferromagnetic"}, "run_times": {"this_property": ["Our DFT code, r²SCAN single point with Bader charges (12 atoms, 576 k-points, spin-polarised): 41 s on 16 vCPUs (AMD EPYC)."]}}